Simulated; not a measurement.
{"formula": "ZnCoTi(PO4)3", "space_group": "R3c", "property": "relaxed structure and formation energy", "method": {"name": "r²SCAN+U (U = 2.3 eV on Co and 1.4 eV on Ti)", "program": "dft", "known_error": "On oxides and halides with a U in our tests, it missed measured formation enthalpies by 0.03 eV per atom and volumes by 1% on average. Its competing phases and elements may have used any of our builds. Put on one zero, their energies agreed within 0.13 meV per atom in nine of ten, but about one magnetic run in fifty ended in another state."}, "notes": ["A learned potential took the relaxation's first steps, and DFT finished it. No distortion of lower symmetry was looked for, except any that an order of spins or orbitals brings, so the crystal may be unstable against one.", "The hull is built from a list of measured and predicted phases of these elements, in the same method. Most of those were relaxed by a learned potential and then loosely by DFT, which in a few left the potential's cell as it was.", "The energies of the metals with a U, and of O₂, F₂ and Cl₂, each have a shift that is fitted to measured formation enthalpies.", "A label such as O1 counts that element's sites, in the structure's order.", "The formation energy is relative to hcp Zn, Co's fitted energy, Ti's fitted energy, black P (measured enthalpies usually start from red P or else from white P, which lies higher) and O₂'s fitted energy.", "Our list of phases has no other structure of this formula, so none was compared.", "The relaxed crystal is itself among the listed phases, one from the Materials Project.", "In our tests on oxides, the gap in r²SCAN with a U missed measured ones by 0.5 eV on average, and was about as often too wide as too narrow.", "r²SCAN+U can choose the wrong magnetic order, or give one to a crystal that really has none."], "caution": "Some of these results are doubtful; see the notes after them.", "values": {"formation_energy_eV_per_atom": -2.369, "energy_above_hull_meV_per_atom": 35, "band_gap_eV": 1.71, "gap_is_direct": true, "least_direct_gap_eV": 1.71, "density_g_per_cm3": 3.53, "volume_Å3_per_atom": 11.94, "magnetic_order": "antiferromagnetic", "kind_of_order_is_decided_in_this_method": false, "net_moment_μB_per_formula_unit": 0.0, "dimensions_of_bonding": 3, "is_polar": true, "nearest_neighbours_Å": {"P–O": 1.51, "Ti–O": 1.87, "Co–O": 1.9, "Zn–O": 2.11}, "neighbours": {"Zn": "6 O (3 at 2.11 and 3 at 2.18 Å)", "Co": "6 O (3 at 1.90 and 3 at 2.05 Å) [CoO₆ octahedron, angles 79 to 100°]", "Ti": "6 O (3 at 1.87 and 3 at 2.04 Å) [TiO₆ octahedron, angles 78 to 97°]", "P": "4 O at 1.51 to 1.55 Å", "O1": "1 P at 1.54 Å and 1 Ti at 1.87 Å (P–O–Ti 156°)", "O2": "1 P at 1.55 Å, 1 Ti at 2.04 Å and 1 Zn at 2.18 Å", "O3": "1 P at 1.51 Å and 1 Co at 1.90 Å (P–O–Co 151°)", "O4": "1 P at 1.53 Å, 1 Co at 2.05 Å and 1 Zn at 2.11 Å"}, "shortest_distances_of_other_pairs_Å": {"Zn–Co": 2.88, "Zn–Ti": 3.0}, "lowest_mixture_of_other_formulas": [{"formula": "TiP2O7", "space_group": "P2_1/c", "share_of_atoms": 0.556, "formation_energy_eV_per_atom": -2.761, "structure_is_by_analogy": true}, {"formula": "ZnCoP2O7", "space_group": "P2_1/c", "share_of_atoms": 0.204, "formation_energy_eV_per_atom": -2.21, "structure_is_from": "the Materials Project"}, {"formula": "ZnCo2O4", "space_group": "Fd-3m", "share_of_atoms": 0.13, "formation_energy_eV_per_atom": -1.439, "structure_is_from": "the Materials Project"}, {"formula": "Zn2P2O7", "space_group": "Pbcm", "share_of_atoms": 0.102, "formation_energy_eV_per_atom": -2.282, "structure_is_from": "the Materials Project"}, {"formula": "O2", "share_of_atoms": 0.009}], "energy_above_that_mixture_meV_per_atom": 35}, "structure": {"cell": {"a": 8.543, "c": 20.397}, "sites": [["Zn", "6a", 0, 0, -0.0002], ["Co", "6a", 0, 0, 0.1409], ["Ti", "6a", 0, 0, 0.3528], ["P", "18b", 0.0388, 0.3717, 0.412], ["O", "18b", 0.0035, 0.191, 0.8067], ["O", "18b", 0.0193, 0.1824, 0.4213], ["O", "18b", 0.1414, 0.4642, 0.3505], ["O", "18b", 0.1669, 0.4833, 0.7392]], "relaxed_in": "r²SCAN+U (U = 2.3 eV on Co and 1.4 eV on Ti)", "before_relaxation": {"source": "a calculated one from the Alexandria database", "space_group": "R3c", "cell": {"a": 8.616, "c": 20.682}, "sites": [["Zn", "6a", 0, 0, 0], ["Co", "6a", 0, 0, 0.1418], ["Ti", "6a", 0, 0, 0.3523], ["P", "18b", 0.0393, 0.3723, 0.412], ["O", "18b", 0.0033, 0.1898, 0.8063], ["O", "18b", 0.0205, 0.1833, 0.4208], ["O", "18b", 0.1413, 0.4652, 0.3507], ["O", "18b", 0.1672, 0.4828, 0.7398]]}}, "notes_on_the_results": {"notes": ["Through its 6 O, Zn shares faces with 1 Co and 1 Ti, and corners with 6 P. Through its 6 O, Co shares a face with 1 Zn, and corners with 6 P. Through its 6 O, Ti shares a face with 1 Zn, and corners with 6 P. Through its 4 O, P shares corners with 2 Zn, 2 Co and 2 Ti.", "The Zn₂P₂O₇ in the mixture lies 3 meV per atom below a measured form, which is in space group C2/c (COD 2310787).", "Occupations of the d shells' natural orbitals, out of 1 for each spin, with U = 2.3 eV on Co and 1.4 eV on Ti: Co, majority 1.00 × 3, 0.99 × 2 and minority 1.00, 0.27 × 2, 0.15 × 2; Ti, 0.27 × 2, 0.17 × 2, 0.15 in both spins.", "The electrons with a U may settle in several states, and this is the lowest that a search found in this cell.", "The band gap is direct, at Γ. The conduction bands are as low at the zone-boundary point k = (0.5, 0, 0.5), to within 0.01 eV. Here k is in the reciprocal axes of the conventional cell."]}, "run_times": {"relaxation_and_ground_state": ["The learned potential PET-OMat, first guess at the structure, which DFT may not use (36 atoms): 11 s on 4 vCPUs (AMD EPYC).", "r²SCAN+U single point, 8 runs (36 atoms): from 16 s (16 k-points, spin-polarised, light settings) to 49 s (3×3×3 k-mesh, spin-polarised) on 4 vCPUs (AMD EPYC), summing to 4.1 min.", "r²SCAN+U single point, 7 runs: from 13 s (36 atoms, 3×3×3 k-mesh, spin-polarised, light settings) to 46 s (72 atoms, 16 k-points, spin-polarised, light settings) on 16 vCPUs (AMD EPYC), summing to 3.6 min.", "r²SCAN+U search for the lowest filling of the orbitals, 2 runs (36 atoms, 9 k-points, spin-polarised, light settings): 26 s to 5.9 min each on 4 vCPUs (AMD EPYC).", "r²SCAN+U relaxation, 2 runs (36 atoms, 3×3×3 k-mesh): 21 s (8 steps) and 45 s (spin-polarised, 6 steps) on 16 vCPUs.", "r²SCAN+U single point with band energies, 2 runs (36 atoms, 98 k-points, spin-polarised): 46 s (bands at 25 k-points) and 54 s (bands at 44 k-points) on 16 vCPUs (AMD EPYC).", "Together these used 2.4 vCPU-hours."]}}